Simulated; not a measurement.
{"formula": "WN", "space_group": "Pm-3m", "property": "surface energy and work function", "of": {"face": "(1 1 1)", "termination": "half a plane of N, with W at 1.18 Å beneath it as cut"}, "method": {"name": "r²SCAN on a slab", "program": "dft", "known_error": "In our r²SCAN tests, work functions were 0.2 eV too low on average and up to 0.7 (37 faces of 16 crystals), and five elements' mean surface energies within 21% of measurement; compounds' are untested."}, "notes": ["The surface stress is rough: in our test on one face of a metal, it went from 0.8 to 1.9 N/m with the mesh and the thickness.", "The cut leaves half of one plane on each side, and a face that ends in a whole plane can have very different values.", "The cut breaks 20.6 W–N (2.05 Å) and 20.6 W–W (2.90 Å) bonds per nm², for the two new faces together.", "The slab is bare and stoichiometric. A learned potential (PET-OMat) chose its cut and starting positions, from which r²SCAN relaxed it. A reconstruction may have been missed, and no other thickness was tried.", "The values leave out spin–orbit coupling."], "caution": "Some of these results are doubtful; see the notes after them.", "values": {"surface_energy_J_per_m2": 2.76, "work_function_eV": 5.13, "tensile_surface_stress_averaged_over_directions_N_per_m": -2.8, "outer_atoms_move_out_from_slab_middle_A": {"N": {"least": -0.33, "greatest": -0.03}}}, "measured": ["Measured on WN (phase not stated): work function 5 eV.", "Measured on WN (phase not stated): work function 5 eV (capacitor top electrode material)."], "structure": {"cell": {"a": 4.101}, "sites": [["W", "3c", 0, 0.5, 0.5], ["N", "3d", 0.5, 0, 0]], "relaxed_in": "r²SCAN", "starting_structure": "a calculated one from the Open Quantum Materials Database", "slab": {"atoms": 60, "thickness_A": 11.8, "surface_cell": {"a": 5.8, "b": 10.04, "gamma": 90.0}}}, "ground_state": {"method": "r²SCAN", "program": "dft", "energy_above_hull_meV_per_atom": 0, "magnetic_order": "none"}, "notes_on_the_results": {"notes": ["Relaxing forms new W–N bonds of 2.00 Å in place of severed ones.", "It moves N atoms by up to 1.7 Å, so the values are of a face that has rearranged, and may no longer end as it was cut."]}, "run_times": {"this_property": ["The learned potential PET-OMat, first guess at the structure, which DFT may not use (6 atoms): 9 s on 4 vCPUs (AMD EPYC).", "The learned potential PET-OMat, screening and relaxations of candidate slabs, 3 runs (at most 112 atoms): from 39 s (1 face) to 2.3 min (7 faces) on 16 vCPUs, summing to 3.8 min.", "r²SCAN relaxation in a fixed cell, 3 runs (cell with vacuum): from 14 s (24 atoms, 81 k-points, 6 steps) to 2.7 min (60 atoms, 28 k-points, 9 steps) on 16 vCPUs (AMD EPYC), summing to 3.8 min.", "r²SCAN single point, 4 runs: from 16 s (24 atoms, 196 k-points, cell with vacuum) to 1.9 min (60 atoms, 60 k-points, cell with vacuum) on 16 vCPUs (AMD EPYC), summing to 3.8 min.", "r²SCAN single point, 2 runs (6 atoms): 19 s (3,136 k-points) and 41 s (3,220 k-points) on 4 vCPUs (AMD EPYC).", "Together these used 3.1 vCPU-hours.", "These runs were for 3 cuts of its faces together."]}}